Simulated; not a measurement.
{"title": "Hydrogen abstraction by a radical, on β-Si₃N₄(0001) with 6.0 NH₂ and 6.0 NH per nm²: first SiH₂(NEt₂)₂ binds at N–H and loses NEt₂ as HNEt₂; and in this step the radical NH₂ takes a hydrogen from the grafted group's NEt₂", "sort": "hydrogen abstraction by a radical", "process": "Steps of this sort occur in a plasma's half-cycle of atomic layer deposition. These molecules and this surface are one of many combinations that were calculated for comparison, and need not be a working process.", "equation": "N–SiH₂(NEt₂)* + NH₂ → N–SiH₂(NEtCHMe)* + NH₃", "notation": "A star marks what is bound to the surface. The atoms before a grafted atom count the surface's hydrogens that its ligands have taken, and it may be bonded to more. NEt₂ is diethylamido.", "surface": "β-Si₃N₄(0001) with 6.0 NH₂ and 6.0 NH per nm², carrying the product of N–H* + SiH₂(NEt₂)₂ → N–SiH₂(NEt₂)* + HNEt₂. Its Si atom is bonded to one NH of the face's own", "molecules": ["SiH₂(NEt₂)₂, bis(diethylamino)silane (BDEAS)", "NH₂, amino radical"], "series": [{"series": "on several surfaces: first SiH₂(NEt₂)₂ binds at X–H and loses NEt₂ as HNEt₂; and in this step the radical NH₂ takes a hydrogen from the grafted group's NEt₂", "what_changes": "the surface", "here": "β-Si₃N₄(0001) with 6.0 NH₂ and 6.0 NH per nm²"}, {"series": "on β-Si₃N₄(0001) with 6.0 NH₂ and 6.0 NH per nm²: first SiH₂(NEt₂)₂ binds at N–H and loses NEt₂ as HNEt₂; and in this step the radical R takes a hydrogen from the grafted group's NEt₂", "what_changes": "the radical R", "here": "NH₂"}], "method": {"slab": "The slab was cut from the bulk crystal, with five atomic planes. Its lowest layers are held at the bulk's places, and their cut bonds are capped with H. Its top was annealed with the learned potential PET-MAD-S 1.6, and r²SCAN+rVV10 then chose among several forms. The cell has r²SCAN+rVV10's own lattice constants. The crystal's own narrow channels run straight through the slab, to its held back. For this record DFT relaxed all but the 60 held atoms of the slab's 176 (Si₄₆C₄H₅₆N₇₀), in a periodic cell of 13.16 by 13.16 Å at 120° (1.50 nm²) that is 27.5 Å high. Any DFT that went into making the slab beforehand, as for its lattice constants, was done in our DFT code, another plane-wave PAW code.", "dft": "Plane-wave PAW DFT in VASP 6.6.1, with a cutoff of 500 eV, the Γ point alone, Gaussian smearing of 0.01 eV and a dipole correction. Each gas is one molecule in a box, at the same cutoff. The PAW datasets are VASP's C_GW_new, H_GW, N_GW_new and Si, whose projectors are applied in real space on slabs. Structures were converged on r²SCAN+rVV10's own forces, to 0.03 eV/Å unless a doubt says otherwise, by our optimiser, in which a learned potential only chooses the next point. Each energy is then a single point from a fresh start, with its total moment held at a whole number. Where a closed shell on a slab had orbitals that polarise easily, or a narrow gap, a start with opposed moments was tried too, and a triplet if that won, if the gap was narrow or, in r²SCAN+rVV10, if one atom had filled and empty levels close together. A molecule with a small gap was tried at other total moments. Other methods began from r²SCAN+rVV10's moments, and on a slab kept an open shell's total. The lowest state is given, and that search can miss a lower one. The values in HSE06-D3(BJ), rev-vdW-DF2 and RPBE are such single points on r²SCAN+rVV10's structures, and not those methods' own minima or saddles. RPBE has no dispersion term, so can put a state that dispersion binds, as it does a large adsorbed molecule, far too high. Short launches in RPBE start each run, seed its spins, and print the charges of r²SCAN+rVV10's orbitals, which they then hold still. Their energies and forces, of which VASP can warn, aren't used.", "search": "The radical was set down by rule at the 2 most open sites, and the path was sought in DFT from there, with no wider search. Each saddle has a negative curvature in DFT, and was followed down on both sides. Another path, or another reaction altogether, may exist.", "clusters": "A value “on a cluster” is the slab's in HSE06-D3(BJ), plus the named method's less HSE06-D3(BJ)'s on C2H9N2, which is cut from each structure around the reacting atoms, with H on its 2 cut bonds. A gas is its own cluster. Those runs are PySCF's, all-electron and scalar-relativistic (X2C), with density fitting and no counterpoise correction. The functionals are in x2c-TZVPPall with added diffuse functions, and the VV10 and rVV10 terms are evaluated on densities that were converged without them. CCSD(T) is on restricted Hartree–Fock orbitals in x2c-TZVPPall, with a frozen core, and without the empty natural orbitals that MP2 and HSE06 hardly fill. MP2 adds those orbitals and the step to x2c-QZVPPall with diffuse functions, without extrapolating. Whatever the cluster leaves out, such as most of a molecule's binding by dispersion, stays the hybrid's. As a test of the cut, the change from r²SCAN+rVV10 to HSE06-D3(BJ) in the reaction energy differs by 0.01 eV between cluster and slab, or 2% of that value. In six other cases, ωB97M-V's values on a cluster lay a mean 0.07 eV (6%) from its values on the whole slab in our DFT code, mostly binding more, and 0.19 eV (25%) for one adsorption.", "zero_point_terms": "They are harmonic, from the vibrations of 11 atoms at and around the reacting bonds, with all the others held. Each is for r²SCAN+rVV10's own states, and needn't suit a method whose value is between others. DFT's are from central differences of 0.03 Å, which soften the turning of an X–H, so that a free H₂'s or HF's reads up to about 200i cm⁻¹. "}, "known_errors": ["This sort of step hasn't been checked against measurements. Where 17 of our saddles' energies from the gas were set against experiments, mostly for small molecules on silicon and metals, r²SCAN+rVV10 was off by 0.38 eV on average (70% of their mean size), and too low in 16. On the same structures the error was 0.30 eV (55%) in rev-vdW-DF2, 0.28 eV (51%) in RPBE. These checks, and any counts of repeated searches, are from calculations in our DFT code, another code. On our DFT code's structures for 81 cases, VASP's barriers and energies differed from that code's by a mean 0.016 eV in r²SCAN+rVV10 (1.4% of their mean size), by 0.009 eV or less in HSE06-D3(BJ) and RPBE (under 1%), and by 0.031 eV in rev-vdW-DF2 (3%). In the 38 quickest of 64 cases that were repeated whole, r²SCAN+rVV10's values differed by a median 0.013 eV (1%). But three of those searches ended with another path or site, and had values up to fourfold, or 1.5 eV, apart.", "In our DFT code, a finer k-mesh moved barriers and reaction energies by under 0.01 eV on average (under 1%), and by 0.17 eV at most.", "Energies are electronic ones, extrapolated to no smearing, with no zero-point, thermal or entropy terms and no spin–orbit coupling. They hold for this slab and coverage, and the slab's size wasn't varied for this case."], "reacting_bonds": {"site_and_mechanism": "from a CH₂ bonded to one C and one N", "bonds_to_form": ["N177–H171"], "bonds_to_break": ["C163–H171"]}, "outcome": "One saddle was found on the path. The path's largest rise is from the path's end to the products apart.", "values": [{"quantity": "barrier", "definition": "The energy of the saddle less that of the path's start. That minimum lies above the reactants apart in CCSD(T) on a cluster, so there the rise from the gas is larger.", "eV": {"r²SCAN+rVV10": 0.01, "CCSD(T) on a cluster": 0.2, "HSE06-D3(BJ)": 0.05, "rev-vdW-DF2": -0.05, "RPBE": 0.01, "ωB97M-V on a cluster": 0.17}, "agreement": "The slab's 3 methods with dispersion disagree on the sign, and span 0.10 eV.", "zero_point_term_to_add_eV": {"r²SCAN+rVV10": -0.05}}, {"quantity": "saddle's energy from the gas", "definition": "The energy of the saddle less that of the reactants apart. It's negative where the saddle lies below the gas's level.", "eV": {"r²SCAN+rVV10": -0.11, "CCSD(T) on a cluster": 0.23, "HSE06-D3(BJ)": -0.02, "rev-vdW-DF2": -0.28, "RPBE": -0.05, "ωB97M-V on a cluster": 0.17}, "agreement": "The slab's 3 methods with dispersion agree on the sign, and span 0.26 eV, or 236% of r²SCAN+rVV10's value. RPBE, without dispersion, has the same sign as r²SCAN+rVV10. CCSD(T) on a cluster has the opposite sign to r²SCAN+rVV10. ωB97M-V on a cluster has the opposite sign to r²SCAN+rVV10.", "zero_point_term_to_add_eV": {"r²SCAN+rVV10": -0.01}}, {"quantity": "reverse barrier", "definition": "The energy of the saddle less that of the path's end.", "eV": {"r²SCAN+rVV10": 0.85, "CCSD(T) on a cluster": 1.05, "HSE06-D3(BJ)": 0.95, "rev-vdW-DF2": 0.78, "RPBE": 0.87, "ωB97M-V on a cluster": 1.08}, "agreement": "The slab's 3 methods with dispersion span 0.17 eV, or 20% of r²SCAN+rVV10's value.", "zero_point_term_to_add_eV": {"r²SCAN+rVV10": -0.08}}, {"quantity": "largest rise", "definition": "Each method's own largest rise from one state to a later one, between the reactants and the products, among the states that it calculated. In r²SCAN+rVV10 it's from the path's end to the products apart.", "eV": {"r²SCAN+rVV10": 0.16, "CCSD(T) on a cluster": 0.23, "HSE06-D3(BJ)": 0.16, "rev-vdW-DF2": 0.16, "RPBE": 0.03, "ωB97M-V on a cluster": 0.17}, "agreement": "The slab's 3 methods with dispersion span 0.00 eV, or 0% of r²SCAN+rVV10's value.", "zero_point_term_to_add_eV": {"r²SCAN+rVV10": -0.04}}, {"quantity": "adsorption energy", "definition": "The energy of the path's start less that of the reactants apart. It's negative where the gas binds, before it reacts. That state is only where the aimed path led, and no other place was searched.", "eV": {"r²SCAN+rVV10": -0.12, "CCSD(T) on a cluster": 0.03, "HSE06-D3(BJ)": -0.07, "rev-vdW-DF2": -0.23, "RPBE": -0.06, "ωB97M-V on a cluster": 0.0}, "agreement": "The slab's 3 methods with dispersion agree on the sign, and span 0.16 eV, or 133% of r²SCAN+rVV10's value. RPBE, without dispersion, has the same sign as r²SCAN+rVV10. CCSD(T) on a cluster has the opposite sign to r²SCAN+rVV10.", "zero_point_term_to_add_eV": {"r²SCAN+rVV10": 0.04}}, {"quantity": "reaction energy", "definition": "The energy of the products apart less that of the reactants apart. It's negative where the step releases energy. The surface after was relaxed from this path's end, and may not be in its lowest form.", "eV": {"r²SCAN+rVV10": -0.8, "CCSD(T) on a cluster": -0.69, "HSE06-D3(BJ)": -0.82, "rev-vdW-DF2": -0.9, "RPBE": -0.9, "ωB97M-V on a cluster": -0.77}, "agreement": "The slab's 3 methods with dispersion agree on the sign, and span 0.10 eV, or 12% of r²SCAN+rVV10's value. RPBE, without dispersion, has the same sign as r²SCAN+rVV10.", "zero_point_term_to_add_eV": {"r²SCAN+rVV10": 0.04}}, {"quantity": "reaction energy before anything leaves", "definition": "The energy of the path's end less that of the reactants apart.", "eV": {"r²SCAN+rVV10": -0.96, "CCSD(T) on a cluster": -0.83, "HSE06-D3(BJ)": -0.97, "rev-vdW-DF2": -1.06, "RPBE": -0.92, "ωB97M-V on a cluster": -0.91}, "agreement": "The slab's 3 methods with dispersion agree on the sign, and span 0.10 eV, or 10% of r²SCAN+rVV10's value. RPBE, without dispersion, has the same sign as r²SCAN+rVV10.", "zero_point_term_to_add_eV": {"r²SCAN+rVV10": 0.08}}, {"quantity": "desorption energy of what leaves", "definition": "The energy of the products apart less that of the path's end. It includes the surface's relaxation afterwards, and no barrier to it was searched for.", "eV": {"r²SCAN+rVV10": 0.16, "CCSD(T) on a cluster": 0.13, "HSE06-D3(BJ)": 0.16, "rev-vdW-DF2": 0.16, "RPBE": 0.03, "ωB97M-V on a cluster": 0.14}, "agreement": "The slab's 3 methods with dispersion agree on the sign, and span 0.00 eV, or 0% of r²SCAN+rVV10's value.", "zero_point_term_to_add_eV": {"r²SCAN+rVV10": -0.04}}], "rate_constants": {"about": "log₁₀ of rates in s⁻¹ over one saddle at one site, by harmonic transition-state theory. Each takes its method's energies, and r²SCAN+rVV10's quantum vibrations of the atoms that the zero-point terms cover, with those under 50 cm⁻¹ raised to that. The spread is that of the methods with dispersion. It isn't the whole error, since tunnelling, other paths, anharmonic motion and the other atoms' entropy are left out. None is given where a barrier is too low for the theory, or from a molecule that the method binds by under 3kT. They haven't been checked against measurements, and aren't rates of growth or etching.", "tables": [{"of": "From the gas over the saddle. It's for a free site and an ideal gas at 1 Torr, and holds while adsorbed molecules mostly desorb again. None is given where they would mostly fill the site.", "rates": [{"celsius": 100, "log10_per_second": {"r²SCAN+rVV10": null, "CCSD(T) on a cluster": 0.6, "HSE06-D3(BJ)": 4.0, "rev-vdW-DF2": null, "RPBE": 4.4, "ωB97M-V on a cluster": 1.4}}, {"celsius": 200, "log10_per_second": {"r²SCAN+rVV10": 4.9, "CCSD(T) on a cluster": 1.3, "HSE06-D3(BJ)": 4.0, "rev-vdW-DF2": null, "RPBE": 4.3, "ωB97M-V on a cluster": 1.9}}, {"celsius": 300, "log10_per_second": {"r²SCAN+rVV10": 4.8, "CCSD(T) on a cluster": 1.8, "HSE06-D3(BJ)": 4.0, "rev-vdW-DF2": null, "RPBE": 4.2, "ωB97M-V on a cluster": 2.3}}, {"celsius": 400, "log10_per_second": {"r²SCAN+rVV10": 4.7, "CCSD(T) on a cluster": 2.1, "HSE06-D3(BJ)": 4.0, "rev-vdW-DF2": null, "RPBE": 4.2, "ωB97M-V on a cluster": 2.6}}]}, {"of": "Backwards from the path's end over the saddle. The molecule can desorb instead, so this doesn't rank gases by how readily they react.", "rates": [{"celsius": 100, "log10_per_second": {"r²SCAN+rVV10": 1.5, "CCSD(T) on a cluster": null, "HSE06-D3(BJ)": 0.2, "rev-vdW-DF2": 2.4, "RPBE": null, "ωB97M-V on a cluster": -1.6}}, {"celsius": 200, "log10_per_second": {"r²SCAN+rVV10": 3.6, "CCSD(T) on a cluster": null, "HSE06-D3(BJ)": null, "rev-vdW-DF2": 4.4, "RPBE": null, "ωB97M-V on a cluster": null}}]}]}, "notes": ["A separate search over sites and conformers found no product of this equation alone that lies more than 0.05 eV below this path's.", "HSE06-D3(BJ)'s exact exchange is on VASP's coarser grid (PRECFOCK = Fast). "], "states": {"about": "All of these are r²SCAN+rVV10's, unless a key names another method. An atom's number is its place in the cell, and a bonded neighbour is any atom within about 1.3 times the sum of the covalent radii, which at a saddle can be a mere contact. Energies count from the surface before the step, with any arriving gas far away. An imaginary wavenumber is from DFT's curvature along a direction that the optimiser's model gave, so its size is roughly a lower limit. Stiff vibrations are the harmonic ones above 1300 cm⁻¹, of the atoms around the reacting bonds alone. An atom's moment is that within its Voronoi cell. A slab's gap and edges are those of the whole thin slab at its k-points, surface states and underside included, so they aren't the material's own. Where a molecule has no bound empty level, its LUMO is a state of its box. The dipole is the whole cell's, and is positive where its positive end is on top. Bader's charges are from VASP's smooth valence density, in basins that critic2 found, and in tests lay up to 0.23 e from those of our DFT code (about 6% of Si's, and 10% of H's). ", "in_order": [{"state": "the surface before the step", "is": "a minimum", "lengths_Å": {"C163–H171": 1.1}, "bonded_neighbours_Å": {"C163": "H170 1.10, H171 1.10, N164 1.46, C162 1.53", "H171": "C163 1.10"}, "bader_charges_e": {"C163": 0.44, "H171": -0.05}, "gap_eV": {"r²SCAN+rVV10": 3.79, "HSE06-D3(BJ)": 4.2}, "band_edges_from_the_vacuum_eV": {"r²SCAN+rVV10": {"highest_filled": -4.36, "lowest_empty": -0.57}, "HSE06-D3(BJ)": {"highest_filled": -4.97, "lowest_empty": -0.77}}, "dipole_e_Å": 0.66}, {"state": "the arriving gas", "is": "a molecule of NH₂", "stiff_vibrations_per_cm": [1527, 3339, 3430], "bonded_neighbours_Å": {"N177": "H178 1.03, H179 1.03"}, "bader_charges_e": {"N177": -0.76}, "moments_muB": {"molecule": 1.0, "N177": 0.86}, "homo_lumo_gap_eV": {"r²SCAN+rVV10": 3.94, "HSE06-D3(BJ)": 5.16}}, {"state": "the path's start", "is": "a minimum", "energy_eV": -0.12, "lengths_Å": {"N177–H171": 1.91, "C163–H171": 1.12}, "bonded_neighbours_Å": {"C163": "H170 1.10, H171 1.12, N164 1.45, C162 1.52", "H171": "C163 1.12", "N177": "H179 1.03, H178 1.03"}, "bader_charges_e": {"C163": 0.38, "H171": 0.06, "N177": -0.87, "sum over the atoms from the gas": -0.09}, "moments_muB": {"cell": 1.0, "N177": 0.72}, "gap_eV": {"r²SCAN+rVV10": 1.02, "HSE06-D3(BJ)": 1.84}, "dipole_e_Å": 0.58}, {"state": "the saddle", "is": "a saddle", "energy_eV": -0.11, "lengths_Å": {"N177–H171": 1.53, "C163–H171": 1.19}, "angles_deg": {"C163–H171–N177": 173}, "bonded_neighbours_Å": {"C163": "H170 1.10, H171 1.19, N164 1.43, C162 1.52", "H171": "C163 1.19", "N177": "H179 1.03, H178 1.03"}, "bader_charges_e": {"C163": 0.37, "H171": 0.17, "N177": -0.98}, "moments_muB": {"cell": 1.0, "N177": 0.55, "C163": 0.15}, "gap_eV": {"r²SCAN+rVV10": 1.6, "HSE06-D3(BJ)": 2.43}, "dipole_e_Å": 0.4}, {"state": "the path's end", "is": "a minimum", "energy_eV": -0.96, "lengths_Å": {"N177–H171": 1.02, "C163–H171": 2.33}, "bonded_neighbours_Å": {"C163": "H170 1.09, N164 1.40, C162 1.49", "H171": "N177 1.02"}, "bader_charges_e": {"C163": 0.37, "H171": 0.43, "N177": -1.28}, "moments_muB": {"cell": 1.0, "C163": 0.55, "N164": 0.17}, "gap_eV": {"r²SCAN+rVV10": 2.09, "HSE06-D3(BJ)": 2.8}, "dipole_e_Å": 0.35}, {"state": "the surface after the step", "is": "a minimum", "stiff_vibrations_per_cm": [1380, 1423, 1453, 1478, 2896, 3009, 3097, 3162], "bonded_neighbours_Å": {"C163": "H170 1.09, N164 1.40, C162 1.49"}, "bader_charges_e": {"C163": 0.35}, "moments_muB": {"cell": 1.0, "C163": 0.61, "N164": 0.16}, "gap_eV": {"r²SCAN+rVV10": 2.2, "HSE06-D3(BJ)": 2.75}, "band_edges_from_the_vacuum_eV": {"r²SCAN+rVV10": {"highest_filled": -3.14, "lowest_empty": -0.94}, "HSE06-D3(BJ)": {"highest_filled": -3.66, "lowest_empty": -0.91}}, "dipole_e_Å": 0.52}, {"state": "the leaving gas", "is": "a molecule of NH₃", "lengths_Å": {"N177–H171": 1.01}, "stiff_vibrations_per_cm": [1663, 1666, 3451, 3573, 3576], "bonded_neighbours_Å": {"H171": "N177 1.01"}, "bader_charges_e": {"H171": 0.41, "N177": -1.23}, "homo_lumo_gap_eV": {"r²SCAN+rVV10": 6.21, "HSE06-D3(BJ)": 6.75}}]}, "structures": {"about": "Positions in Å of the reacting groups and the atoms that hold them, with the vacuum along +z. The slab is periodic in its plane, so two bonded atoms may be printed a cell apart. The minima and saddles are r²SCAN+rVV10's."}, "run_times": ["search for the lowest product with the learned potential PET-MAD and D3(BJ), 2 runs (179 to 192 atoms): 769 to 1,353 s each on 16 vCPUs (AMD EPYC).", "first guesses at the step's saddles with the learned potential PET-MAD and D3(BJ) (192 atoms): 939 s on 16 vCPUs (AMD EPYC).", "relaxations with a learned potential, and not DFT (176 atoms): 78 s on one shared H100.", "checks of the proposed structures with the learned potential PET-MAD and D3(BJ) (192 atoms): 120 s on 8 vCPUs (AMD EPYC).", "single points of a molecule or a capped cluster in HSE06-D3(BJ), ωB97M-V, r²SCAN+rVV10, in a triple-zeta basis, in PySCF, 7 runs (3 to 13 atoms): 12 to 147 s each on 8 vCPUs (AMD EPYC, Intel Xeon).", "CCSD(T) of a molecule or a capped cluster in a triple-zeta basis, with MP2 in a quadruple-zeta one, in PySCF, 7 runs (3 to 13 atoms): 9 to 245 s each on 8 vCPUs (AMD EPYC, Intel Xeon)."]}